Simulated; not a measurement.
{"formula": "Ba3Lu2O6", "space_group": "I4/mmm", "property": "surface energy and band edges", "of": {"face": "(1 0 3)", "termination": "Ba, with 2 O at 1.09 Å beneath it as cut"}, "method": {"name": "r²SCAN on a slab, with HSE06 for the band edges that are marked so", "program": "dft", "known_error": "In our tests on ten faces, ionisation energies were on average 0.4 eV off in HSE06 and 0.8 in r²SCAN, and up to 1.1 and 1.7 too low (MgO), and seven faces' affinities 0.3 and 0.4 eV off on average, and up to 0.9 and 1.2; the surface energy is untested."}, "notes": ["The band edges are the crystal's own, and leave out the face's states in the gap.", "The cut isn't flat, but goes round some atoms.", "The cut breaks 18.6 Ba–O (2.57 to 3.06 Å) and 3.7 Lu–O (2.18 Å) bonds per nm², for the two new faces together.", "The slab is bare and stoichiometric. A learned potential (PET-OMat) chose its cut and starting positions, from which r²SCAN relaxed it, with its middle held. A reconstruction may have been missed.", "The remaining notes are on the crystal's structure and ground state.", "The gap in r²SCAN is typically 20 to 30% too narrow, by our tests."], "caution": "Some of these results are doubtful; see the notes after them.", "structure": {"cell": {"a": 4.296, "c": 21.443}, "sites": [["Ba", "2a", 0, 0, 0], ["Ba", "4e", 0, 0, 0.1825], ["Lu", "4e", 0, 0, 0.3982], ["O", "4e", 0, 0, 0.3021], ["O", "8g", 0, 0.5, 0.0838]], "relaxed_in": "r²SCAN", "starting_structure": "a calculated one, made by putting other elements into a structure from the Materials Project or the Crystallography Open Database and relaxing it with the learned potential PET-OMat", "slab": {"atoms": 55, "thickness_A": 18.4, "surface_cell": {"a": 4.3, "b": 12.69, "gamma": 99.7}}}, "values": {"surface_energy_J_per_m2": 0.94, "ionisation_energy_eV": 3.32, "electron_affinity_eV": 0.56, "ionisation_energy_hse06_eV": 4.05, "electron_affinity_hse06_eV": 0.18, "gap_at_face_eV": 2.57, "empty_surface_states_below_conduction_bottom_eV": 0.18, "tensile_surface_stress_averaged_over_directions_N_per_m": 0.8, "outer_atoms_move_out_from_slab_middle_A": {"Ba": -0.39}}, "ground_state": {"method": "r²SCAN", "program": "dft", "energy_above_hull_meV_per_atom": 16, "magnetic_order": "none"}, "notes_on_the_results": {"notes": ["The lowest of the face's empty states lies only 0.74 eV under the vacuum level, and so may reach well outside the face.", "Another cut of this face gives 0.9 J/m²."]}, "run_times": {"this_property": ["The learned potential PET-OMat, first guess at the structure, which DFT may not use (11 atoms): 10 s on 4 vCPUs (AMD EPYC).", "The learned potential PET-OMat, screening and relaxations of candidate slabs, 3 runs (at most 128 atoms): from 46 s (1 face) to 3.6 min (13 faces) on 16 vCPUs, summing to 5.7 min.", "r²SCAN relaxation in a fixed cell (11 atoms, 16 k-points, cell with vacuum, 4 steps): 5 s on 4 vCPUs (AMD EPYC 9R45).", "r²SCAN single point, 3 runs (11 atoms): from 7 s (60 k-points) to 13 s (75 k-points) on 4 vCPUs (Intel Xeon), summing to 29 s.", "r²SCAN relaxation in a fixed cell (22 atoms, 16 k-points, cell with vacuum, 3 steps): 21 s on 4 vCPUs (AMD EPYC).", "r²SCAN relaxation in a fixed cell, 6 runs (8 k-points, cell with vacuum): from 25 s (33 atoms, 5 steps) to 56 s (55 atoms, 7 steps) on 16 vCPUs (AMD EPYC), summing to 4.3 min.", "r²SCAN single point, 7 runs: from 7 s (11 atoms, 9 k-points, cell with vacuum) to 57 s (33 atoms, 10 k-points, cell with vacuum) on 4 vCPUs (AMD EPYC), summing to 3.1 min.", "r²SCAN single point, 5 runs (10 k-points, cell with vacuum): from 18 s (33 atoms) to 38 s (55 atoms) on 16 vCPUs (AMD EPYC), summing to 2.2 min.", "r²SCAN single point with band energies, 4 runs (cell with vacuum): from 16 s (22 atoms, 25 k-points, bands at 23 k-points) to 76 s (55 atoms, 10 k-points, bands at 24 k-points) on 16 vCPUs (AMD EPYC), summing to 3.6 min.", "r²SCAN single point with band energies, 2 runs (11 atoms, bands at 1 k-point): 6 s (49 k-points) and 9 s (64 k-points) on 4 vCPUs.", "HSE06 single point with band energies (11 atoms, 64 k-points, bands at 1 k-point): 15 s on 16 vCPUs (AMD EPYC).", "HSE06 single point, 4 runs (cell with vacuum): from 9 s (11 atoms, 9 k-points) to 72 s (33 atoms, 9 k-points) on 16 vCPUs (AMD EPYC), summing to 2.6 min.", "Together these used 5.3 vCPU-hours.", "These runs were for 4 cuts of its faces together."]}}